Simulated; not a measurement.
{"formula": "Zr2Fe3Co", "space_group": "P6_3/mmc", "property": "optical response and colour of a metal", "method": {"name": "r²SCAN", "program": "dft", "known_error": "In our tests on 21 metals, its reflectance near 633 nm missed the measured one by 4 percentage points in the median, but by 19 to 28 in copper, TiN and AuAl₂, and in an earlier test by 38 in VN."}, "notes": ["The spectrum is that of independent particles, without local fields or spin–orbit coupling. The free electrons' damping isn't calculated, but taken as 0.1 eV. The transitions between bands are smeared by 0.1 eV, and their lifetimes, which would smooth peaks and dips, are left out.", "A reflectance is a flat surface's at normal incidence, and the colour is that of its mirror reflection in daylight. They and ε are means over polarisations. The film is free-standing and has that mean ε, and the sunlight is AM1.5G. The sphere is far smaller than the wavelength, and a value for a range is a mean over photon energy.", "These are the figures of the magnetic order that is given, and can change much with that order. The plasma energy and colour can be far off if the moments are false.", "The lowest plasmon is taken as the first energy at which ε₁ rises through zero with an ε₂ under 2, or under 5 if that zero is sharp. The strongest peak of energy loss can lie far higher. Over 8 eV ε₁ often grazes zero, so the plasmon can be many eV wide, and another zero could have counted. Its energy hasn't been tested against measurement.", "The remaining notes are on the crystal's structure and ground state.", "r²SCAN puts the magnetic metals Cr, Fe and Co too low in energy beside many of their compounds, so one that has been made can seem unstable, most of all where that element is among its competing phases.", "r²SCAN can give a metal moments that are too large, or that the real one lacks, and can choose the wrong order."], "values": {"unscreened_plasma_energy_of_free_electrons_eV": 3.03, "least_unscreened_plasma_energy_over_polarisations_eV": 2.82, "polarisation_of_plasmon_and_onset": "along c", "lowest_plasmon_eV": 9.52, "interband_onset_eV": null, "reflectance_percent": {"450 nm": 54, "550 nm": 60, "633 nm": 60, "650 nm": 61}, "permittivity_at_633_nm": {"ε1": -1.7, "ε2": 28}, "interband_ε2": {"0.5 eV": 71, "0.75 eV": 42, "1 eV": 32, "1.25 eV": 36, "1.5 eV": 38, "2 eV": 27, "3 eV": 17, "5 eV": 9.5}, "plasmonic_quality_−ε1/ε2_at_633_nm": 0.06, "colour_CIELAB": {"L*": 82, "a*": -1, "b*": 5, "C*": 5}, "sunlight_absorbed_by_an_opaque_piece_percent": 40, "daylight_through_a_10_nm_film_percent": 17, "width_of_hyperbolic_range_eV": 0.0, "absorption_of_a_small_sphere_in_water_um2_per_um3": {"400 to 700 nm": 13, "700 to 1350 nm": 3.5}, "mean_interband_ε2_from_800_to_2500_nm": 41}, "structure": {"cell": {"a": 5.028, "c": 8.134}, "sites": [["Zr", "4f", "1/3", "2/3", 0.0595], ["Fe", "6h", 0.8333, 0.6666, 0.25], ["Co", "2a", 0, 0, 0]], "relaxed_in": "r²SCAN", "starting_structure": "a calculated one from the Alexandria database"}, "ground_state": {"method": "r²SCAN", "program": "dft", "energy_above_hull_meV_per_atom": 17, "magnetic_order": "ferrimagnetic"}, "notes_on_the_results": {"notes": ["The free electrons' plasma energy is 3.03 eV (2.8 across c and 3.4 along c). The plasmon is given for light polarised along c, where the crystal conducts best. That polarisation's ε₁ first rises through zero at 0.78 eV, but with an ε₂ of 32 that is too damped to count as a plasmon. The lowest zero that is sharp, or has little loss, is the plasmon at 9.52 eV.", "For light polarised along c, the ε₂ of the transitions between bands is already over 1 at 0.3 eV, the lowest energy that is looked at, so no onset is given. A clear window, in which it stays under 1 just above the plasmon, is looked for only where the plasmon lies under 5 eV.", "At 633 nm, by axis, ε is −4.4 + 27i across c and 3.7 + 31i along c. Depending on the polarisation, it reflects 61% across c and 59% along c, a contrast of 3 points by the unrounded values.", "The absorption of a small sphere of it in water has no strong, clear peak between 0.5 and 5 eV, but rises to 57 μm² per μm³ by 5 eV. The sphere's plasmon needs ε₁ near −3.5 and a small ε₂.", "From 1.71 eV to 2.11 eV, ε₁ is negative for one polarisation and positive for another, and that is the widest of several such stretches. But to count as hyperbolic it has to be larger in size than ε₂ in both, and no such range is 0.05 eV wide. Within that stretch it comes nearest at 2.00 eV, where ε is −3.7 + 26i across c and 3.8 + 31i along c."]}, "run_times": {"this_property": ["r²SCAN single point with independent-particle optics (12 atoms, 600 k-points, 213 bands, k·p interpolation between the k-points, spin-polarised): 2.9 min on 16 vCPUs (Intel Xeon)."]}}